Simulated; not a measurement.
{"formula": "C2H2Cu3I2N3", "space_group": "P2/c", "property": "relaxed structure and formation energy", "method": {"name": "r²SCAN+rVV10", "program": "dft", "known_error": "On molecular and organic crystals with hydrogen in our tests, none with a Hubbard U, it put 14 formation energies 0.1 eV per atom below their measured enthalpies, and made volumes 5% too small, on average. Its competing phases and elements may have used any of our builds. Put on one zero, their energies agreed within 0.13 meV per atom in nine of ten, but about one magnetic run in fifty ended in another state."}, "notes": ["The values with spin–orbit coupling rest on a further run, with no atom moved. All the others leave it out.", "The hull is built from a list of measured and predicted phases of these elements, in the same method. Most of those were relaxed by a learned potential and then loosely by DFT, which in a few left the potential's cell as it was.", "In our tests the cohesive energies of 22 transition metals missed by 0.4 eV per atom on average, and a compound carries its elements' errors in proportion.", "An organic compound can lie far above the hull and still keep, since its bonds change only over high barriers.", "The groups are judged by their atoms' distances, and leave out bonds to metals.", "A label such as Cu1 counts that element's sites, in the structure's order.", "The formation energy is relative to fcc Cu, graphite, N₂ molecules, H₂ molecules and solid I₂.", "Our list of phases has no other structure of this formula, so none was compared.", "r²SCAN binds monovalent Cu in halides too weakly against divalent Cu and the metal, by 0.3 to 0.5 eV for each Cu atom in our tests against measurement. So it makes the real CuCl, CuBr and CuI unstable, and halides with less Cu too stable.", "r²SCAN+rVV10 puts Cu's and Ag's filled d levels too high, so such a compound's gap is typically 0.6 to 1.1 eV too narrow, and can close."], "structure": {"cell": {"a": 9.531, "b": 4.024, "c": 21.375, "beta": 106.56}, "sites": [["Cu", "2a", 0, 0, 0], ["Cu", "2e", 0, 0.4791, 0.25], ["Cu", "4g", 0.3646, 0.3489, 0.3289], ["Cu", "4g", 0.4605, 0.1555, 0.663], ["C", "4g", 0.0156, 0.3242, 0.1204], ["C", "4g", 0.2038, 0.1854, 0.4274], ["N", "4g", 0.0632, 0.405, 0.3399], ["N", "4g", 0.0676, 0.184, 0.4351], ["N", "4g", 0.2051, 0.3166, 0.371], ["H", "4g", 0.1319, 0.3646, 0.1312], ["H", "4g", 0.3003, 0.0914, 0.4627], ["I", "4g", 0.2883, 0.1591, 0.7438], ["I", "4g", 0.386, 0.3416, 0.0819]], "relaxed_in": "r²SCAN+rVV10", "before_relaxation": {"source": "a measured one from the Crystallography Open Database", "space_group": "P2/c", "cell": {"a": 9.714, "b": 4.09, "c": 21.792, "beta": 107.23}, "sites": [["Cu", "2a", 0, 0, 0], ["Cu", "2e", 0, 0.43, 0.25], ["Cu", "4g", 0.3603, 0.3277, 0.331], ["Cu", "4g", 0.4493, 0.1808, 0.6655], ["C", "4g", 0.0139, 0.2951, 0.1214], ["C", "4g", 0.2019, 0.1846, 0.4294], ["N", "4g", 0.0627, 0.3697, 0.3394], ["N", "4g", 0.068, 0.1744, 0.436], ["N", "4g", 0.2034, 0.2983, 0.3728], ["H", "4g", 0.1153, 0.3231, 0.1321], ["H", "4g", 0.286, 0.1173, 0.4619], ["I", "4g", 0.2897, 0.1817, 0.7471], ["I", "4g", 0.3843, 0.3175, 0.0866]]}}, "values": {"formation_energy_eV_per_atom": -0.028, "energy_above_hull_meV_per_atom": 155, "cohesive_energy_eV_per_atom": 4.18, "band_gap_eV": 2.57, "gap_is_direct": false, "least_direct_gap_eV": 2.65, "density_g_per_cm3": 4.33, "volume_Å3_per_atom": 16.37, "magnetic_order": "none", "formation_energy_with_spin_orbit_eV_per_atom": -0.023, "band_gap_with_spin_orbit_eV": 2.49, "least_direct_gap_with_spin_orbit_eV": 2.6, "covalent_groups_of_non_metals_per_formula_unit": {"C2H2N3": 1}, "dimensions_of_bonding": 3, "is_polar": false, "nearest_neighbours_Å": {"C–H": 1.08, "C–N": 1.32, "Cu–N": 1.84, "Cu–Cu": 2.57, "Cu–I": 2.59}, "neighbours": {"Cu1": "2 N at 1.84 Å (180° apart)", "Cu2": "2 N at 1.87 Å (162° apart) and 2 I at 3.15 Å [CuN₂I₂, with angles of 93, 95, 125 and 162°; 2 more N at 2.84 Å]", "Cu3": "1 N at 1.98 Å, 2 Cu at 2.57 and 2.60 Å and 3 I (1 at 2.59, 1 at 2.65 and 1 at 2.70 Å) [CuNI₃ tetrahedron, angles 98 to 122°]", "Cu4": "2 Cu at 2.57 and 2.60 Å and 4 I at 2.61 to 2.70 Å [CuI₄ tetrahedron, angles 96 to 121°]", "C1 and C2": "1 H at 1.08 Å and 2 N at 1.32 to 1.35 Å (N–C–N 112°)", "N1 and N3": "1 C at 1.32 Å, 1 N at 1.37 Å (C–N–N 106 to 107°) and 1 Cu at 1.87 to 1.98 Å", "N2": "2 C at 1.35 Å (104° apart) and 1 Cu at 1.84 Å", "H1 and H2": "1 C at 1.08 Å", "I1": "5 Cu (4 at 2.64 to 2.70 and 1 at 3.15 Å)", "I2": "3 Cu (1 at 2.59, 1 at 2.61 and 1 at 2.63 Å)"}, "shortest_distances_of_other_pairs_Å": {"Cu–C": 2.85}, "lowest_mixture_of_other_formulas": [{"formula": "NH4I", "space_group": "P4/nmm", "share_of_atoms": 0.25, "formation_energy_eV_per_atom": -0.499, "structure_is_from": "the Materials Project"}, {"formula": "Cu4I5", "space_group": "I-4", "share_of_atoms": 0.225, "formation_energy_eV_per_atom": -0.215, "structure_is_from": "OQMD"}, {"formula": "N2", "space_group": "P4_2/mnm", "share_of_atoms": 0.208, "formation_energy_eV_per_atom": -0.047, "structure_is_from": "the Materials Project"}, {"formula": "C", "share_of_atoms": 0.167}, {"formula": "Cu", "share_of_atoms": 0.15}], "energy_above_that_mixture_meV_per_atom": 155}, "measured": ["The calculation began from the structure of COD 4350531 (doi:10.1021/ic061102e).", "Measured: volume 17.23 Å³/atom (90 K, diffraction)."], "notes_on_the_results": {"notes": ["DFT reaches this structure both by itself and after a learned potential has taken the relaxation's first steps. No distortion of lower symmetry was looked for, except any that an order of spins or orbitals brings, so the crystal may be unstable against one.", "Through its 0 to 2 N and 0 to 4 I, each Cu shares edges with 0 to 3 Cu, and corners with 0 to 8 Cu (Cu–I–Cu 72 to 137°). That count leaves out C.", "The relaxed crystal is itself among the listed phases, and the Materials Project or the COD lists a sample in its space group.", "No moments survive from a start with parallel spins.", "The band gap is indirect, from Γ to the zone-boundary point k = (0.5, 0.5, −0.5). The least direct gap lies at Γ. Here k is in the reciprocal axes of the conventional cell."]}, "run_times": {"relaxation_and_ground_state": ["The learned potential PET-MAD, first guess at the structure, which DFT may not use (48 atoms): 20 s on 4 vCPUs (Intel Xeon).", "r²SCAN+rVV10 single point, 4 runs (48 atoms): from 10 s (10 k-points) to 26 s (60 k-points) on 16 vCPUs (AMD EPYC), summing to 83 s.", "r²SCAN+rVV10 relaxation, 3 runs (48 atoms): from 13 s (12 k-points, 2 steps) to 42 s (12 k-points, 11 steps) on 16 vCPUs (AMD EPYC), summing to 82 s.", "r²SCAN+rVV10 single point with band energies, 3 runs (48 atoms, 12 k-points): from 23 s (bands at 27 k-points) to 34 s (bands at 50 k-points) on 16 vCPUs (AMD EPYC), summing to 80 s.", "r²SCAN+rVV10+SOC single point with band energies (48 atoms, 10 k-points, bands at 13 k-points): 55 s on 16 vCPUs (AMD EPYC).", "Together these used 81 vCPU-minutes."]}}